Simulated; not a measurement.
{"formula": "W2Cr3Mn", "space_group": "R-3m", "property": "Bader charges", "method": {"name": "r²SCAN, with Bader's analysis of the density", "program": "our DFT code", "known_error": "In our tests on over 100 crystals, our DFT code's and VASP's mean charges of an element differed by 0.01 e in the median, and by about 0.3 e at most, in perchlorates, where our DFT code's match a calculation with all the electrons."}, "notes": ["A Bader charge is not an oxidation state: in a salt it's usually smaller, and in an alloy it also counts how the atoms share the space.", "Our own script averages the atoms' charges, and gives any maximum of the density on a bond between two like atoms of a non-metal or metalloid to those atoms.", "Electrons between the atoms, as in an electride, count as an atom's unless the density has a maximum there.", "The values leave out spin–orbit coupling.", "The remaining notes are on the crystal's structure and ground state.", "r²SCAN puts the magnetic metals Cr, Fe and Co too low in energy beside many of their compounds, so one that has been made can seem unstable, most of all where that element is among its competing phases.", "A non-collinear magnetic order, of which none was calculated, may be lower.", "r²SCAN can give a metal moments that are too large, or that the real one lacks, and can choose the wrong order."], "caution": "The crystal's structure or ground state is in some doubt; see the notes after the results.", "structure": {"cell": {"a": 4.707, "c": 12.168}, "sites": [["W", "6c", 0, 0, 0.3781], ["Cr", "9d", 0.5, 0, 0.5], ["Mn", "3a", 0, 0, 0]], "relaxed_in": "r²SCAN", "starting_structure": "a calculated one from the Alexandria database"}, "values": {"mean_charges_e": {"W": -0.05, "Cr": 0.08, "Mn": -0.13}, "mean_basin_volumes_Å3": {"W": 16.9, "Cr": 10.9, "Mn": 11.3}}, "ground_state": {"method": "r²SCAN", "program": "our DFT code", "energy_above_hull_meV_per_atom": 234, "magnetic_order": "antiferromagnetic", "kind_of_order_is_decided_in_this_method": false}, "notes_on_the_results": {"notes": ["The remaining notes are on the crystal's structure and ground state.", "The magnetic order is undecided, since the lowest states are too close to rank with confidence.", "In its magnetic order, a distortion strains the crystal by up to 0.4%, which is averaged out in the structure that is given."]}, "run_times": {"this_property": ["Our DFT code, r²SCAN single point with Bader charges (12 atoms, 560 k-points, spin-polarised): 62 s on 16 vCPUs (AMD EPYC)."]}}